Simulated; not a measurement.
{"formula": "Sc6C3S2", "space_group": "C2/m", "property": "Bader charges", "method": {"name": "r²SCAN, with Bader's analysis of the density", "program": "our DFT code", "known_error": "In our tests on over 100 crystals, our DFT code's and VASP's mean charges of an element differed by 0.01 e in the median, and by about 0.3 e at most, in perchlorates, where our DFT code's match a calculation with all the electrons."}, "notes": ["A Bader charge is not an oxidation state: in a salt it's usually smaller, and in an alloy it also counts how the atoms share the space.", "Our own script averages the atoms' charges, and gives any maximum of the density on a bond between two like atoms of a non-metal or metalloid to those atoms.", "Electrons between the atoms, as in an electride, count as an atom's unless the density has a maximum there."], "caution": "The crystal's structure or ground state is in some doubt; see the notes after the results.", "values": {"mean_charges_e": {"Sc": 1.65, "C": -2.28, "S": -1.53}, "mean_basin_volumes_Å3": {"Sc": 11.6, "C": 19.4, "S": 25.7}}, "structure": {"cell": {"a": 5.908, "b": 10.226, "c": 6.244, "beta": 108.48}, "sites": [["Sc", "4i", 0.2598, 0, 0.8006], ["Sc", "8j", 0.2315, 0.1701, 0.2051], ["C", "2a", 0, 0, 0], ["C", "4g", 0, 0.3327, 0], ["S", "4h", 0, 0.1661, 0.5]], "relaxed_in": "r²SCAN", "starting_structure": "a calculated one from the Alexandria database"}, "ground_state": {"method": "r²SCAN", "program": "our DFT code", "energy_above_hull_meV_per_atom": 0, "magnetic_order": "ferromagnetic", "kind_of_order_is_decided_in_this_method": false}, "notes_on_the_results": {"notes": ["The remaining notes are on the crystal's structure and ground state.", "The magnetic order is undecided, since a rougher run with opposed spins, which are slight within the atomic spheres, ended near or below parallel spins and wasn't followed up. DFT often gives a metal weak moments that the real one lacks, so this one's may not be real."]}, "run_times": {"this_property": ["Our DFT code, r²SCAN single point with Bader charges (11 atoms, 567 k-points, spin-polarised): 44 s on 16 vCPUs (AMD EPYC)."]}}